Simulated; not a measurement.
{"formula": "CsCaPuBr6", "space_group": "P-31c", "property": "orbital make-up of the electronic states", "method": {"name": "r²SCAN+U (U = 1 eV on Pu), with Löwdin's projections of the states", "program": "dft", "known_error": "We haven't tested it with a U on an f shell, and without a U another choice of orbitals often changes a share by 10 to 60% of itself, and typically moves a centre by 0.1 eV, or by 0.3 for an early metal's d and 0.7 for a metal's p."}, "notes": ["The DFT code projects the states on free atoms' orbitals, made orthogonal by Löwdin's method, and our own script averages over energy, so counts and shares are approximate.", "A shell's centre is the mean energy of the middle 80% of its filled states, over all its element's atoms, and its marks are the means around their 10% and 90% points. Its count includes its share of the bonds, so a formally empty shell has one too.", "Energies are from the valence-band top, and states are counted down to −12 eV, or −17 for Cs 5p, Pu 6d and Br 4p. A shell may have gaps between its marks, so its centre is a mean and needn't be a level. Weight in a distant band can pull a mark far out, and the centre too.", "The U lowers the filled states of the shell that it acts on and raises the empty ones, so these figures depend on its size.", "In reality the 5f states of Pu are much changed by spin–orbit coupling and by correlation, which are left out, so their figures are only a rough guide.", "The shares of the highest filled and the lowest empty state are means over any states that are degenerate with them. Those within 0.3 eV can differ, since a flatter band nearby can outweigh that state.", "The rest of the states lies in shells that aren't named, such as most elements' outer s, or in no orbital, as between the atoms. Most metals' empty p shells aren't projected on, so their neighbours' counts and shares take in part of that weight.", "The empty d shell of Ca is projected on for the shares, and not for the counts.", "The empty d shell of Cs isn't projected on, so the other atoms' shares take in part of that weight.", "The d shells of Ca and Pu are wide enough to take in part of the neighbours' states, so their weight in the filled states can be too high.", "These states are calculated without spin–orbit coupling, which would split Br 4p and Cs 5p.", "The remaining notes are on the crystal's structure and ground state.", "With spin–orbit coupling a gap in r²SCAN+U is usually too narrow, so it needn't be nearer the real one than the gap without.", "r²SCAN+U can choose the wrong magnetic order, or give one to a crystal that really has none."], "caution": "The crystal's structure or ground state is in some doubt; see the notes after the results.", "values": {"filled_shells": {"Cs 5p": {"electrons_per_atom": 6.0, "centre_eV": -7.38, "lower_mark_eV": -7.4, "upper_mark_eV": -7.3}, "Pu 6d": {"electrons_per_atom": 1.8, "centre_eV": null, "lower_mark_eV": null, "upper_mark_eV": -1.8}, "Pu 5f": {"electrons_per_atom": 5.2, "centre_eV": -0.57, "lower_mark_eV": -1.9, "upper_mark_eV": 0.0}, "Br 4p": {"electrons_per_atom": 5.5, "centre_eV": -1.95, "lower_mark_eV": -2.8, "upper_mark_eV": -1.3}}, "shares_within_0.3_eV_of_the_valence_band_top_percent": {"Pu 5f": 88, "Br 4p": 11, "the rest": 1}, "shares_within_0.3_eV_of_the_conduction_band_bottom_percent": {"Pu 5f": 92, "Br 4p": 6, "the rest": 1}, "shares_of_the_highest_filled_state_percent": {"Pu 5f": 98, "Br 4p": 1}, "shares_of_the_lowest_empty_state_percent": {"Pu 5f": 93, "Br 4p": 4, "Ca 3d": 1, "the rest": 1}, "other_spins_edge_below_the_valence_band_top_eV": 1.2, "other_spins_edge_above_the_conduction_band_bottom_eV": 1.71, "top_and_bottom_have_opposite_spins": false}, "structure": {"cell": {"a": 7.546, "c": 15.892}, "sites": [["Cs", "2b", 0, 0, 0], ["Ca", "2c", "1/3", "2/3", 0.25], ["Pu", "2d", "2/3", "1/3", 0.25], ["Br", "12i", 0.0007, 0.374, 0.646]], "relaxed_in": "r²SCAN+U (U = 1 eV on Pu)", "starting_structure": "a calculated one from the Alexandria database"}, "ground_state": {"method": "r²SCAN+U", "program": "dft", "energy_above_hull_meV_per_atom": 19, "magnetic_order": "ferromagnetic", "kind_of_order_is_decided_in_this_method": false}, "notes_on_the_results": {"notes": ["Part of Pu 6d lies far down, among the s bands, which pull its lower mark down to −14.1 eV, and can pull its centre too, which comes out at −4.55 eV, so neither is given as a value.", "The highest energy at which Cs 5p holds most of the states is −7.32 eV, and the next band begins 4.10 eV above that.", "The remaining notes are on the crystal's structure and ground state.", "The ground state's moments on plutonium are the spins alone, without the orbital moments that spin–orbit coupling brings. The real moments on plutonium, and their order, may be quite different, or they may vanish.", "The magnetic order is undecided, since the lowest states are too close to rank with confidence. The spins lie 7.5 Å or more apart and hardly couple, so they would be paramagnetic at all but the lowest temperatures.", "An order of the f orbitals shifts atoms by up to 0.03 Å, which is averaged out in the structure that is given.", "The electrons with a U may settle in several states, and this is the lowest that a search found in this cell."]}, "run_times": {"this_property": ["r²SCAN+U single point with density of states, 2 runs (18 atoms, 48 k-points, 324-point k-mesh for the density of states, spin-polarised): 3.7 to 5.3 min each on 16 vCPUs (Intel Xeon).", "Of these, the runs added for the analysis of the shells (methods run: r²SCAN+U) used 85 vCPU-minutes.", "Of these, the runs added for the analysis of the band edges (methods run: r²SCAN+U) used 60 vCPU-minutes.", "A calculation may also rest on runs that weren't added for it."]}}